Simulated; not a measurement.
{"material": "amorphous La₀.₉Tm₀.₁O₁.₅ on 4H-SiC", "family": "amorphous insulators on GaN and silicon carbide", "design": {"channel": "4H-SiC", "host": "La", "guest": "Tm", "share": 0.1, "nitrogen": 0}, "what": "one periodic stack of amorphous La₀.₉Tm₀.₁O₁.₅ and 4H-SiC(0001), with two interfaces", "formula": "La31Tm3C120H24O63Si120", "method": "Quenched from the melt with the learned potential PET-MAD, and partly relaxed in r²SCAN (our DFT code) with the channel's inner planes held. The barriers use this stack's line-up, HSE06 edges for the channel, and dielectric-dependent PBE0 edges for the vibrating glass. The channel is two mirrored halves, whose backs are capped with hydrogen and face each other across a gap.", "check_against_measurements": {"summary": "Barriers for holes were compared with 18 photoemission values from three groups, mostly of simple oxides on GaN. A change of insulator within one group's values was 0.63 eV off, against 1.03 eV for predicting no change, but among the metal oxides alone it was hardly better than predicting no change. Barriers for electrons failed the same check (1.6 eV off, no better than no change), and oxynitrides, the interface's own dipole and the other properties are unchecked.", "properties": {"barrier for holes": {"bar": "missed, with an error in a change of 0.63 eV, where 0.5 was allowed and predicting no change gives 1.03", "least_change_taken_as_resolved": "0.65 eV"}}, "failed": {"barrier for electrons": "an error in a change of 1.63 eV, against a bar of 0.50 and 1.60 for predicting no change"}}, "known_limit": "Against 12 measured cases on GaN and SiC, ten of this method's conduction edges were within about 0.8 eV, as often high as low. MgO's was about 3 eV too low, and that of an oxide of Al and Ti 1.5 eV too high. So a change in the barrier for electrons between insulators was no better than predicting none. Where our DFT code holds a lanthanide's 4f shell in the core, it uses pslibrary's PAW files with an added f projector. That projector was set by agreement with VASP, so a repeat in VASP isn't wholly independent.", "caveats": ["The learned potential treated Tm as Lu. DFT has Tm with its 4f shell in the core, so the edges leave out any 4f levels.", "By our own rule, a cell is partly crystallised if its cations' strongest Bragg peak is over half a perfect crystal's. Glassy ones have 0.15 to 0.4 of it, and some lie between.", "The hybrid's gaps of these glasses can miss those of real films by about 2 eV either way. Silica's is 9.9 eV against a measured 8.9 (Afanas'ev and Stesmans, 2000), and MgO's barriers on GaN are 2.3 eV for holes and 0.1 for electrons, against a measured 1.2 and 2.8 (Supardan and colleagues, 2019)."], "caution": "Some of these results are doubtful; see the notes after them.", "quench_ps": 13.8, "partly_crystallised": false, "strongest_bragg_peak_of_the_cations": 0.403, "barriers_ev": {"electrons": 0.356, "holes": 1.591}, "r2scan_gap_at_one_k_point_ev": 1.148, "largest_force_left_ev_angstrom": 0.19, "structure_from_learned_potential": {"lattice_angstrom": [[9.228, 5.328, 0.0], [-9.228, 5.328, 0.0], [0.0, 0.0, 46.096]], "sites_fractional": [["Si", 0.0027, 0.4998, 0.595], ["Si", 0.1675, 0.8329, 0.5972], ["Si", 0.9991, 0.9985, 0.5947], ["Si", 0.1691, 0.3296, 0.5947], ["Si", 0.3334, 0.6655, 0.5967], ["Si", 0.3367, 0.1685, 0.5949], ["Si", 0.499, 0.4993, 0.5894], ["Si", 0.661, 0.8282, 0.595], ["Si", 0.5002, 0.0012, 0.5951], ["Si", 0.6686, 0.3407, 0.5941], ["Si", 0.8301, 0.6667, 0.5947], ["Si", 0.832, 0.166, 0.5967], ["C", 0.1687, 0.6677, 0.5819], ["C", 0.3325, 0.9991, 0.5816], ["C", 0.1675, 0.1641, 0.5806], ["C", 0.3316, 0.5004, 0.5805], ["C", 0.4978, 0.8324, 0.5813], ["C", 0.5001, 0.3331, 0.5795], ["C", 0.6664, 0.6669, 0.5797], ["C", 0.8302, 0.9981, 0.5819], ["C", 0.6675, 0.1698, 0.5817], ["C", 0.8366, 0.5032, 0.5808], ["C", 0.0003, 0.8317, 0.5818], ["C", 0.0004, 0.3308, 0.5818], ["Si", 0.1673, 0.6674, 0.5407], ["Si", 0.3326, 0.9993, 0.5405], ["Si", 0.1666, 0.1659, 0.54], ["Si", 0.3328, 0.5004, 0.5396], ["Si", 0.4992, 0.8331, 0.5404], ["Si", 0.4998, 0.333, 0.5391], ["Si", 0.6668, 0.667, 0.5392], ["Si", 0.8326, 1.0, 0.5406], ["Si", 0.6671, 0.1672, 0.5405], ["Si", 0.8344, 0.5008, 0.54], ["Si", 0.0005, 0.8329, 0.5405], ["Si", 0.9996, 0.3325, 0.5405], ["C", 0.1667, 0.5, 0.5263], ["C", 0.3333, 0.8333, 0.5263], ["C", 0.1667, 1.0, 0.5263], ["C", 0.3333, 0.3333, 0.5263], ["C", 0.5, 0.6667, 0.5263], ["C", 0.5, 0.1667, 0.5263], ["C", 0.6667, 0.5, 0.5263], ["C", 0.8333, 0.8333, 0.5263], ["C", 0.6667, 1.0, 0.5263], ["C", 0.8333, 0.3333, 0.5263], ["C", 0.0, 0.6667, 0.5263], ["C", 0.0, 0.1667, 0.5263], ["Si", 0.1667, 0.5, 0.4853], ["Si", 0.3333, 0.8333, 0.4853], ["Si", 0.1667, 1.0, 0.4853], ["Si", 0.3333, 0.3333, 0.4853], ["Si", 0.5, 0.6667, 0.4853], ["Si", 0.5, 0.1667, 0.4853], ["Si", 0.6667, 0.5, 0.4853], ["Si", 0.8333, 0.8333, 0.4853], ["Si", 0.6667, 1.0, 0.4853], ["Si", 0.8333, 0.3333, 0.4853], ["Si", 0.0, 0.6667, 0.4853], ["Si", 0.0, 0.1667, 0.4853], ["C", 0.1667, 0.6667, 0.4716], ["C", 0.3333, 0.0, 0.4716], ["C", 0.1667, 0.1667, 0.4716], ["C", 0.3333, 0.5, 0.4716], ["C", 0.5, 0.8333, 0.4716], ["C", 0.5, 0.3333, 0.4716], ["C", 0.6667, 0.6667, 0.4716], ["C", 0.8333, 0.0, 0.4716], ["C", 0.6667, 0.1667, 0.4716], ["C", 0.8333, 0.5, 0.4716], ["C", 0.0, 0.8333, 0.4716], ["C", 0.0, 0.3333, 0.4716], ["Si", 0.1667, 0.6667, 0.4306], ["Si", 0.3333, 0.0, 0.4306], ["Si", 0.1667, 0.1667, 0.4306], ["Si", 0.3333, 0.5, 0.4306], ["Si", 0.5, 0.8333, 0.4306], ["Si", 0.5, 0.3333, 0.4306], ["Si", 0.6667, 0.6667, 0.4306], ["Si", 0.8333, 0.0, 0.4306], ["Si", 0.6667, 0.1667, 0.4306], ["Si", 0.8333, 0.5, 0.4306], ["Si", 0.0, 0.8333, 0.4306], ["Si", 0.0, 0.3333, 0.4306], ["C", 1.0, 0.5, 0.4171], ["C", 0.1667, 0.8333, 0.4171], ["C", 0.0, 0.0, 0.4171], ["C", 0.1667, 0.3333, 0.4171], ["C", 0.3333, 0.6667, 0.4171], ["C", 0.3333, 0.1667, 0.4171], ["C", 0.5, 0.5, 0.4171], ["C", 0.6667, 0.8333, 0.4171], ["C", 0.5, 1.0, 0.4171], ["C", 0.6667, 0.3333, 0.4171], ["C", 0.8333, 0.6667, 0.4171], ["C", 0.8333, 0.1667, 0.4171], ["Si", 1.0, 0.5, 0.376], ["Si", 0.1667, 0.8333, 0.376], ["Si", 0.0, 0.0, 0.376], ["Si", 0.1667, 0.3333, 0.376], ["Si", 0.3333, 0.6667, 0.376], ["Si", 0.3333, 0.1667, 0.376], ["Si", 0.5, 0.5, 0.376], ["Si", 0.6667, 0.8333, 0.376], ["Si", 0.5, 1.0, 0.376], ["Si", 0.6667, 0.3333, 0.376], ["Si", 0.8333, 0.6667, 0.376], ["Si", 0.8333, 0.1667, 0.376], ["C", 0.1667, 0.6667, 0.3623], ["C", 0.3333, 0.0, 0.3623], ["C", 0.1667, 0.1667, 0.3623], ["C", 0.3333, 0.5, 0.3623], ["C", 0.5, 0.8333, 0.3623], ["C", 0.5, 0.3333, 0.3623], ["C", 0.6667, 0.6667, 0.3623], ["C", 0.8333, 0.0, 0.3623], ["C", 0.6667, 0.1667, 0.3623], ["C", 0.8333, 0.5, 0.3623], ["C", 0.0, 0.8333, 0.3623], ["C", 0.0, 0.3333, 0.3623], ["H", 0.1667, 0.6667, 0.3391], ["H", 0.3333, 0.0, 0.3391], ["H", 0.1667, 0.1667, 0.3391], ["H", 0.3333, 0.5, 0.3391], ["H", 0.5, 0.8333, 0.3391], ["H", 0.5, 0.3333, 0.3391], ["H", 0.6667, 0.6667, 0.3391], ["H", 0.8333, 0.0, 0.3391], ["H", 0.6667, 0.1667, 0.3391], ["H", 0.8333, 0.5, 0.3391], ["H", 0.0, 0.8333, 0.3391], ["H", 0.0, 0.3333, 0.3391], ["Si", 0.9992, 0.4988, 0.9983], ["Si", 0.1663, 0.8283, 0.0002], ["Si", 0.0032, 0.9978, 0.9996], ["Si", 0.1681, 0.3335, 0.9973], ["Si", 0.3377, 0.6672, 0.9988], ["Si", 0.3326, 0.1663, 0.9996], ["Si", 0.5052, 0.5043, 0.0004], ["Si", 0.6764, 0.8373, 0.0001], ["Si", 0.4996, 0.9991, 0.9977], ["Si", 0.663, 0.3341, 0.0005], ["Si", 0.835, 0.666, 0.0045], ["Si", 0.8334, 0.1688, 0.0006], ["C", 0.1683, 0.6635, 0.0132], ["C", 0.3337, 0.999, 0.0129], ["C", 0.1669, 0.1673, 0.0129], ["C", 0.3344, 0.4995, 0.0127], ["C", 0.5046, 0.8349, 0.0125], ["C", 0.4976, 0.3337, 0.0141], ["C", 0.669, 0.6691, 0.015], ["C", 0.8387, 0.0033, 0.0139], ["C", 0.6644, 0.1661, 0.0132], ["C", 0.8338, 0.4976, 0.0142], ["C", 0.0029, 0.8335, 0.0147], ["C", 0.0025, 0.3346, 0.0129], ["Si", 0.167, 0.6657, 0.0542], ["Si", 0.3338, 0.9999, 0.0541], ["Si", 0.1666, 0.1672, 0.0541], ["Si", 0.3329, 0.4995, 0.054], ["Si", 0.5007, 0.8338, 0.0539], ["Si", 0.499, 0.3331, 0.0547], ["Si", 0.667, 0.6671, 0.0554], ["Si", 0.8344, 0.0008, 0.0546], ["Si", 0.6657, 0.1661, 0.0543], ["Si", 0.8337, 0.4996, 0.055], ["Si", 0.0004, 0.8334, 0.0552], ["Si", 0.0011, 0.3339, 0.054], ["C", 0.1667, 0.5, 0.0682], ["C", 0.3333, 0.8333, 0.0682], ["C", 0.1667, 1.0, 0.0682], ["C", 0.3333, 0.3333, 0.0682], ["C", 0.5, 0.6667, 0.0682], ["C", 0.5, 0.1667, 0.0682], ["C", 0.6667, 0.5, 0.0682], ["C", 0.8333, 0.8333, 0.0682], ["C", 0.6667, 1.0, 0.0682], ["C", 0.8333, 0.3333, 0.0682], ["C", 0.0, 0.6667, 0.0682], ["C", 0.0, 0.1667, 0.0682], ["Si", 0.1667, 0.5, 0.1092], ["Si", 0.3333, 0.8333, 0.1092], ["Si", 0.1667, 1.0, 0.1092], ["Si", 0.3333, 0.3333, 0.1092], ["Si", 0.5, 0.6667, 0.1092], ["Si", 0.5, 0.1667, 0.1092], ["Si", 0.6667, 0.5, 0.1092], ["Si", 0.8333, 0.8333, 0.1092], ["Si", 0.6667, 1.0, 0.1092], ["Si", 0.8333, 0.3333, 0.1092], ["Si", 0.0, 0.6667, 0.1092], ["Si", 0.0, 0.1667, 0.1092], ["C", 0.1667, 0.6667, 0.1229], ["C", 0.3333, 0.0, 0.1229], ["C", 0.1667, 0.1667, 0.1229], ["C", 0.3333, 0.5, 0.1229], ["C", 0.5, 0.8333, 0.1229], ["C", 0.5, 0.3333, 0.1229], ["C", 0.6667, 0.6667, 0.1229], ["C", 0.8333, 0.0, 0.1229], ["C", 0.6667, 0.1667, 0.1229], ["C", 0.8333, 0.5, 0.1229], ["C", 0.0, 0.8333, 0.1229], ["C", 0.0, 0.3333, 0.1229], ["Si", 0.1667, 0.6667, 0.1639], ["Si", 0.3333, 0.0, 0.1639], ["Si", 0.1667, 0.1667, 0.1639], ["Si", 0.3333, 0.5, 0.1639], ["Si", 0.5, 0.8333, 0.1639], ["Si", 0.5, 0.3333, 0.1639], ["Si", 0.6667, 0.6667, 0.1639], ["Si", 0.8333, 0.0, 0.1639], ["Si", 0.6667, 0.1667, 0.1639], ["Si", 0.8333, 0.5, 0.1639], ["Si", 0.0, 0.8333, 0.1639], ["Si", 0.0, 0.3333, 0.1639], ["C", 1.0, 0.5, 0.1774], ["C", 0.1667, 0.8333, 0.1774], ["C", 0.0, 0.0, 0.1774], ["C", 0.1667, 0.3333, 0.1774], ["C", 0.3333, 0.6667, 0.1774], ["C", 0.3333, 0.1667, 0.1774], ["C", 0.5, 0.5, 0.1774], ["C", 0.6667, 0.8333, 0.1774], ["C", 0.5, 1.0, 0.1774], ["C", 0.6667, 0.3333, 0.1774], ["C", 0.8333, 0.6667, 0.1774], ["C", 0.8333, 0.1667, 0.1774], ["Si", 1.0, 0.5, 0.2185], ["Si", 0.1667, 0.8333, 0.2185], ["Si", 0.0, 0.0, 0.2185], ["Si", 0.1667, 0.3333, 0.2185], ["Si", 0.3333, 0.6667, 0.2185], ["Si", 0.3333, 0.1667, 0.2185], ["Si", 0.5, 0.5, 0.2185], ["Si", 0.6667, 0.8333, 0.2185], ["Si", 0.5, 1.0, 0.2185], ["Si", 0.6667, 0.3333, 0.2185], ["Si", 0.8333, 0.6667, 0.2185], ["Si", 0.8333, 0.1667, 0.2185], ["C", 0.1667, 0.6667, 0.2322], ["C", 0.3333, 0.0, 0.2322], ["C", 0.1667, 0.1667, 0.2322], ["C", 0.3333, 0.5, 0.2322], ["C", 0.5, 0.8333, 0.2322], ["C", 0.5, 0.3333, 0.2322], ["C", 0.6667, 0.6667, 0.2322], ["C", 0.8333, 0.0, 0.2322], ["C", 0.6667, 0.1667, 0.2322], ["C", 0.8333, 0.5, 0.2322], ["C", 0.0, 0.8333, 0.2322], ["C", 0.0, 0.3333, 0.2322], ["H", 0.1667, 0.6667, 0.2554], ["H", 0.3333, 0.0, 0.2554], ["H", 0.1667, 0.1667, 0.2554], ["H", 0.3333, 0.5, 0.2554], ["H", 0.5, 0.8333, 0.2554], ["H", 0.5, 0.3333, 0.2554], ["H", 0.6667, 0.6667, 0.2554], ["H", 0.8333, 0.0, 0.2554], ["H", 0.6667, 0.1667, 0.2554], ["H", 0.8333, 0.5, 0.2554], ["H", 0.0, 0.8333, 0.2554], ["H", 0.0, 0.3333, 0.2554], ["La", 0.4176, 0.3649, 0.9307], ["La", 0.1252, 0.3843, 0.7899], ["O", 0.0966, 0.3943, 0.7372], ["O", 0.8147, 0.9476, 0.7413], ["O", 0.7302, 0.5226, 0.8087], ["O", 0.96, 0.6657, 0.7419], ["O", 0.8097, 0.6643, 0.6299], ["La", 0.7728, 0.7175, 0.7231], ["O", 0.0275, 0.8086, 0.9075], ["O", 0.3555, 0.4015, 0.6954], ["O", 0.5275, 0.5233, 0.9656], ["O", 0.4929, 0.9917, 0.962], ["O", 0.0158, 0.6378, 0.8433], ["O", 0.3474, 0.9904, 0.6877], ["O", 0.4745, 0.1913, 0.9077], ["O", 0.6671, 0.3636, 0.6288], ["O", 0.9804, 0.3125, 0.9072], ["O", 0.631, 0.7107, 0.9103], ["La", 0.8148, 0.9571, 0.808], ["La", 0.6058, 0.0136, 0.8658], ["O", 0.1782, 0.1153, 0.8848], ["La", 0.3973, 0.8301, 0.801], ["La", 0.7762, 0.5144, 0.8614], ["O", 0.9885, 0.4953, 0.9632], ["O", 0.6874, 0.4962, 0.6919], ["La", 0.3631, 0.5833, 0.7296], ["O", 0.3468, 0.6707, 0.9633], ["La", 0.7257, 0.2706, 0.928], ["O", 0.8881, 0.3801, 0.6838], ["O", 0.0124, 0.1347, 0.7846], ["O", 0.3857, 0.7623, 0.9009], ["O", 0.297, 0.4482, 0.8974], ["O", 0.2307, 0.075, 0.7378], ["La", 0.6329, 0.0055, 0.7352], ["La", 0.1163, 0.8693, 0.8613], ["O", 0.6517, 0.244, 0.7441], ["O", 0.5893, 0.7144, 0.6934], ["O", 0.7016, 0.8415, 0.9651], ["La", 0.1654, 0.5345, 0.9278], ["La", 0.8936, 0.4276, 0.7318], ["O", 0.3285, 0.1659, 0.964], ["O", 0.3546, 0.1823, 0.6297], ["La", 0.1854, 0.0537, 0.6634], ["O", 0.8252, 0.1619, 0.6324], ["La", 0.6563, 0.2089, 0.6625], ["Tm", 0.5396, 0.8337, 0.936], ["Tm", 0.4804, 0.6389, 0.8768], ["O", 0.5543, 0.7985, 0.8407], ["La", 0.4656, 0.3164, 0.729], ["La", 0.9427, 0.628, 0.6628], ["La", 0.97, 0.6712, 0.7945], ["O", 0.3659, 0.9815, 0.8475], ["La", 0.2111, 0.8476, 0.7277], ["O", 0.9739, 0.8407, 0.6885], ["La", 0.0603, 0.1525, 0.7315], ["O", 0.4124, 0.8226, 0.7467], ["O", 0.6337, 0.0209, 0.7914], ["O", 0.6219, 0.9952, 0.6849], ["O", 0.6459, 0.803, 0.6299], ["O", 0.2331, 0.6645, 0.6939], ["La", 0.2718, 0.9759, 0.931], ["O", 0.7515, 0.4914, 0.9109], ["La", 0.0919, 0.2561, 0.8665], ["O", 0.8538, 0.0987, 0.8466], ["O", 0.9984, 0.8966, 0.8198], ["O", 0.3352, 0.6585, 0.6322], ["La", 0.1101, 0.4043, 0.6664], ["O", 0.5703, 0.55, 0.751], ["O", 0.1701, 0.3344, 0.9614], ["O", 0.9281, 0.4266, 0.7848], ["O", 0.1688, 0.833, 0.6332], ["O", 0.248, 0.3107, 0.8279], ["O", 0.6541, 0.3446, 0.9659], ["O", 0.0073, 0.5007, 0.6302], ["O", 0.2992, 0.3283, 0.7636], ["O", 0.9978, 0.9965, 0.6298], ["La", 0.4901, 0.4858, 0.8012], ["La", 0.9339, 0.1016, 0.9326], ["O", 0.3442, 0.5991, 0.7879], ["O", 0.5419, 0.4886, 0.857], ["O", 0.0046, 0.9838, 0.9644], ["La", 0.8094, 0.9584, 0.6634], ["La", 0.5439, 0.5429, 0.6586], ["La", 0.2158, 0.0929, 0.7907], ["O", 0.8286, 0.1712, 0.9654], ["O", 0.1885, 0.3309, 0.6293], ["O", 0.2118, 0.8646, 0.7824], ["O", 0.0251, 0.1577, 0.6837], ["La", 0.417, 0.2267, 0.8586], ["O", 0.4585, 0.2445, 0.8039], ["O", 0.1538, 0.8163, 0.9654], ["O", 0.6943, 0.0299, 0.912], ["La", 0.8183, 0.6962, 0.9369], ["Tm", 0.3893, 0.8383, 0.6631], ["La", 0.6846, 0.2668, 0.7989], ["O", 0.5027, 0.0027, 0.6303], ["O", 0.6656, 0.2653, 0.8523]]}, "structure_after_r2scan": {"lattice_angstrom": [[9.228, 5.328, 0.0], [-9.228, 5.328, 0.0], [0.0, 0.0, 46.096]], "sites_fractional": [["Si", 0.0009, 0.4997, 0.5946], ["Si", 0.1662, 0.832, 0.5968], ["Si", 0.9938, 0.9952, 0.5946], ["Si", 0.1697, 0.3299, 0.5955], ["Si", 0.3329, 0.666, 0.596], ["Si", 0.335, 0.166, 0.596], ["Si", 0.501, 0.4993, 0.5846], ["Si", 0.6588, 0.826, 0.5944], ["Si", 0.4972, 0.9979, 0.5948], ["Si", 0.672, 0.3393, 0.5943], ["Si", 0.8315, 0.6662, 0.5934], ["Si", 0.8311, 0.1648, 0.5965], ["C", 0.1677, 0.6667, 0.5817], ["C", 0.3316, 0.9992, 0.5815], ["C", 0.1663, 0.1634, 0.5817], ["C", 0.3329, 0.4996, 0.5808], ["C", 0.4968, 0.8313, 0.5808], ["C", 0.5003, 0.3316, 0.5805], ["C", 0.6666, 0.6662, 0.5788], ["C", 0.8278, 0.9966, 0.5815], ["C", 0.666, 0.1674, 0.5818], ["C", 0.8361, 0.5018, 0.5801], ["C", 0.0003, 0.832, 0.5812], ["C", 0.0012, 0.3311, 0.5821], ["Si", 0.1672, 0.6677, 0.5406], ["Si", 0.332, 0.9992, 0.5406], ["Si", 0.166, 0.1652, 0.5406], ["Si", 0.3324, 0.5003, 0.5391], ["Si", 0.4991, 0.8334, 0.5402], ["Si", 0.4998, 0.3318, 0.5389], ["Si", 0.6675, 0.6676, 0.5383], ["Si", 0.8318, 0.9998, 0.5405], ["Si", 0.6671, 0.1667, 0.5406], ["Si", 0.8347, 0.5003, 0.5398], ["Si", 0.001, 0.833, 0.5404], ["Si", 0.9997, 0.332, 0.5408], ["C", 0.1667, 0.5, 0.5263], ["C", 0.3333, 0.8333, 0.5263], ["C", 0.1667, 1.0, 0.5263], ["C", 0.3333, 0.3333, 0.5263], ["C", 0.5, 0.6667, 0.5263], ["C", 0.5, 0.1667, 0.5263], ["C", 0.6667, 0.5, 0.5263], ["C", 0.8333, 0.8333, 0.5263], ["C", 0.6667, 1.0, 0.5263], ["C", 0.8333, 0.3333, 0.5263], ["C", 0.0, 0.6667, 0.5263], ["C", 0.0, 0.1667, 0.5263], ["Si", 0.1667, 0.5, 0.4853], ["Si", 0.3333, 0.8333, 0.4853], ["Si", 0.1667, 1.0, 0.4853], ["Si", 0.3333, 0.3333, 0.4853], ["Si", 0.5, 0.6667, 0.4853], ["Si", 0.5, 0.1667, 0.4853], ["Si", 0.6667, 0.5, 0.4853], ["Si", 0.8333, 0.8333, 0.4853], ["Si", 0.6667, 1.0, 0.4853], ["Si", 0.8333, 0.3333, 0.4853], ["Si", 0.0, 0.6667, 0.4853], ["Si", 0.0, 0.1667, 0.4853], ["C", 0.1667, 0.6667, 0.4716], ["C", 0.3333, 0.0, 0.4716], ["C", 0.1667, 0.1667, 0.4716], ["C", 0.3333, 0.5, 0.4716], ["C", 0.5, 0.8333, 0.4716], ["C", 0.5, 0.3333, 0.4716], ["C", 0.6667, 0.6667, 0.4716], ["C", 0.8333, 0.0, 0.4716], ["C", 0.6667, 0.1667, 0.4716], ["C", 0.8333, 0.5, 0.4716], ["C", 0.0, 0.8333, 0.4716], ["C", 0.0, 0.3333, 0.4716], ["Si", 0.1667, 0.6667, 0.4306], ["Si", 0.3333, 0.0, 0.4306], ["Si", 0.1667, 0.1667, 0.4306], ["Si", 0.3333, 0.5, 0.4306], ["Si", 0.5, 0.8333, 0.4306], ["Si", 0.5, 0.3333, 0.4306], ["Si", 0.6667, 0.6667, 0.4306], ["Si", 0.8333, 0.0, 0.4306], ["Si", 0.6667, 0.1667, 0.4306], ["Si", 0.8333, 0.5, 0.4306], ["Si", 0.0, 0.8333, 0.4306], ["Si", 0.0, 0.3333, 0.4306], ["C", 1.0, 0.5, 0.4171], ["C", 0.1667, 0.8333, 0.4171], ["C", 0.0, 0.0, 0.4171], ["C", 0.1667, 0.3333, 0.4171], ["C", 0.3333, 0.6667, 0.4171], ["C", 0.3333, 0.1667, 0.4171], ["C", 0.5, 0.5, 0.4171], ["C", 0.6667, 0.8333, 0.4171], ["C", 0.5, 1.0, 0.4171], ["C", 0.6667, 0.3333, 0.4171], ["C", 0.8333, 0.6667, 0.4171], ["C", 0.8333, 0.1667, 0.4171], ["Si", 1.0, 0.5, 0.376], ["Si", 0.1667, 0.8333, 0.376], ["Si", 0.0, 0.0, 0.376], ["Si", 0.1667, 0.3333, 0.376], ["Si", 0.3333, 0.6667, 0.376], ["Si", 0.3333, 0.1667, 0.376], ["Si", 0.5, 0.5, 0.376], ["Si", 0.6667, 0.8333, 0.376], ["Si", 0.5, 1.0, 0.376], ["Si", 0.6667, 0.3333, 0.376], ["Si", 0.8333, 0.6667, 0.376], ["Si", 0.8333, 0.1667, 0.376], ["C", 0.1667, 0.6667, 0.3623], ["C", 0.3333, 0.0, 0.3623], ["C", 0.1667, 0.1667, 0.3623], ["C", 0.3333, 0.5, 0.3623], ["C", 0.5, 0.8333, 0.3623], ["C", 0.5, 0.3333, 0.3623], ["C", 0.6667, 0.6667, 0.3623], ["C", 0.8333, 0.0, 0.3623], ["C", 0.6667, 0.1667, 0.3623], ["C", 0.8333, 0.5, 0.3623], ["C", 0.0, 0.8333, 0.3623], ["C", 0.0, 0.3333, 0.3623], ["H", 0.1667, 0.6667, 0.3391], ["H", 0.3333, 0.0, 0.3391], ["H", 0.1667, 0.1667, 0.3391], ["H", 0.3333, 0.5, 0.3391], ["H", 0.5, 0.8333, 0.3391], ["H", 0.5, 0.3333, 0.3391], ["H", 0.6667, 0.6667, 0.3391], ["H", 0.8333, 0.0, 0.3391], ["H", 0.6667, 0.1667, 0.3391], ["H", 0.8333, 0.5, 0.3391], ["H", 0.0, 0.8333, 0.3391], ["H", 0.0, 0.3333, 0.3391], ["Si", 0.9988, 0.5005, 0.9999], ["Si", 0.1683, 0.8281, 0.9998], ["Si", 0.0026, 0.0016, 0.9993], ["Si", 0.1666, 0.3345, 0.9974], ["Si", 0.3332, 0.6651, 0.9994], ["Si", 0.3326, 0.167, 0.9992], ["Si", 0.4982, 0.4984, 0.0003], ["Si", 0.6732, 0.8381, 0.9991], ["Si", 0.5005, 0.0012, 0.9981], ["Si", 0.6647, 0.3374, 0.0011], ["Si", 0.836, 0.6672, 0.0099], ["Si", 0.8318, 0.1699, 1.0], ["C", 0.1674, 0.6644, 0.014], ["C", 0.3332, 0.9995, 0.0127], ["C", 0.1668, 0.1681, 0.0128], ["C", 0.3327, 0.4992, 0.0132], ["C", 0.5027, 0.8341, 0.0123], ["C", 0.4973, 0.3329, 0.0142], ["C", 0.6675, 0.6679, 0.0136], ["C", 0.8364, 0.0029, 0.0132], ["C", 0.6649, 0.1686, 0.0134], ["C", 0.8339, 0.4999, 0.0154], ["C", 0.0033, 0.8353, 0.0139], ["C", 0.0008, 0.3344, 0.0129], ["Si", 0.1675, 0.666, 0.0545], ["Si", 0.334, 1.0, 0.0539], ["Si", 0.1665, 0.1677, 0.0539], ["Si", 0.3321, 0.4988, 0.0541], ["Si", 0.5005, 0.834, 0.0538], ["Si", 0.4982, 0.3322, 0.0546], ["Si", 0.6658, 0.6667, 0.0556], ["Si", 0.834, 0.0013, 0.0542], ["Si", 0.6655, 0.1664, 0.0542], ["Si", 0.8336, 0.4991, 0.0561], ["Si", 0.0016, 0.8346, 0.0556], ["Si", 0.0011, 0.3336, 0.054], ["C", 0.1667, 0.5, 0.0682], ["C", 0.3333, 0.8333, 0.0682], ["C", 0.1667, 1.0, 0.0682], ["C", 0.3333, 0.3333, 0.0682], ["C", 0.5, 0.6667, 0.0682], ["C", 0.5, 0.1667, 0.0682], ["C", 0.6667, 0.5, 0.0682], ["C", 0.8333, 0.8333, 0.0682], ["C", 0.6667, 1.0, 0.0682], ["C", 0.8333, 0.3333, 0.0682], ["C", 0.0, 0.6667, 0.0682], ["C", 0.0, 0.1667, 0.0682], ["Si", 0.1667, 0.5, 0.1092], ["Si", 0.3333, 0.8333, 0.1092], ["Si", 0.1667, 1.0, 0.1092], ["Si", 0.3333, 0.3333, 0.1092], ["Si", 0.5, 0.6667, 0.1092], ["Si", 0.5, 0.1667, 0.1092], ["Si", 0.6667, 0.5, 0.1092], ["Si", 0.8333, 0.8333, 0.1092], ["Si", 0.6667, 1.0, 0.1092], ["Si", 0.8333, 0.3333, 0.1092], ["Si", 0.0, 0.6667, 0.1092], ["Si", 0.0, 0.1667, 0.1092], ["C", 0.1667, 0.6667, 0.1229], ["C", 0.3333, 0.0, 0.1229], ["C", 0.1667, 0.1667, 0.1229], ["C", 0.3333, 0.5, 0.1229], ["C", 0.5, 0.8333, 0.1229], ["C", 0.5, 0.3333, 0.1229], ["C", 0.6667, 0.6667, 0.1229], ["C", 0.8333, 0.0, 0.1229], ["C", 0.6667, 0.1667, 0.1229], ["C", 0.8333, 0.5, 0.1229], ["C", 0.0, 0.8333, 0.1229], ["C", 0.0, 0.3333, 0.1229], ["Si", 0.1667, 0.6667, 0.1639], ["Si", 0.3333, 0.0, 0.1639], ["Si", 0.1667, 0.1667, 0.1639], ["Si", 0.3333, 0.5, 0.1639], ["Si", 0.5, 0.8333, 0.1639], ["Si", 0.5, 0.3333, 0.1639], ["Si", 0.6667, 0.6667, 0.1639], ["Si", 0.8333, 0.0, 0.1639], ["Si", 0.6667, 0.1667, 0.1639], ["Si", 0.8333, 0.5, 0.1639], ["Si", 0.0, 0.8333, 0.1639], ["Si", 0.0, 0.3333, 0.1639], ["C", 1.0, 0.5, 0.1774], ["C", 0.1667, 0.8333, 0.1774], ["C", 0.0, 0.0, 0.1774], ["C", 0.1667, 0.3333, 0.1774], ["C", 0.3333, 0.6667, 0.1774], ["C", 0.3333, 0.1667, 0.1774], ["C", 0.5, 0.5, 0.1774], ["C", 0.6667, 0.8333, 0.1774], ["C", 0.5, 1.0, 0.1774], ["C", 0.6667, 0.3333, 0.1774], ["C", 0.8333, 0.6667, 0.1774], ["C", 0.8333, 0.1667, 0.1774], ["Si", 1.0, 0.5, 0.2185], ["Si", 0.1667, 0.8333, 0.2185], ["Si", 0.0, 0.0, 0.2185], ["Si", 0.1667, 0.3333, 0.2185], ["Si", 0.3333, 0.6667, 0.2185], ["Si", 0.3333, 0.1667, 0.2185], ["Si", 0.5, 0.5, 0.2185], ["Si", 0.6667, 0.8333, 0.2185], ["Si", 0.5, 1.0, 0.2185], ["Si", 0.6667, 0.3333, 0.2185], ["Si", 0.8333, 0.6667, 0.2185], ["Si", 0.8333, 0.1667, 0.2185], ["C", 0.1667, 0.6667, 0.2322], ["C", 0.3333, 0.0, 0.2322], ["C", 0.1667, 0.1667, 0.2322], ["C", 0.3333, 0.5, 0.2322], ["C", 0.5, 0.8333, 0.2322], ["C", 0.5, 0.3333, 0.2322], ["C", 0.6667, 0.6667, 0.2322], ["C", 0.8333, 0.0, 0.2322], ["C", 0.6667, 0.1667, 0.2322], ["C", 0.8333, 0.5, 0.2322], ["C", 0.0, 0.8333, 0.2322], ["C", 0.0, 0.3333, 0.2322], ["H", 0.1667, 0.6667, 0.2554], ["H", 0.3333, 0.0, 0.2554], ["H", 0.1667, 0.1667, 0.2554], ["H", 0.3333, 0.5, 0.2554], ["H", 0.5, 0.8333, 0.2554], ["H", 0.5, 0.3333, 0.2554], ["H", 0.6667, 0.6667, 0.2554], ["H", 0.8333, 0.0, 0.2554], ["H", 0.6667, 0.1667, 0.2554], ["H", 0.8333, 0.5, 0.2554], ["H", 0.0, 0.8333, 0.2554], ["H", 0.0, 0.3333, 0.2554], ["La", 0.3815, 0.3574, 0.9288], ["La", 0.0565, 0.3348, 0.7904], ["O", 0.0359, 0.3595, 0.7368], ["O", 0.7647, 0.9324, 0.7241], ["O", 0.6736, 0.4865, 0.8098], ["O", 0.8913, 0.6347, 0.7427], ["O", 0.8088, 0.6654, 0.6279], ["La", 0.7139, 0.6869, 0.7198], ["O", 0.9494, 0.7767, 0.9086], ["O", 0.2968, 0.3642, 0.6957], ["O", 0.5096, 0.5097, 0.9652], ["O", 0.5047, 0.0002, 0.9626], ["O", 0.9566, 0.609, 0.8455], ["O", 0.3193, 0.9817, 0.6884], ["O", 0.4074, 0.1195, 0.9037], ["O", 0.675, 0.3605, 0.6291], ["O", 0.9348, 0.2983, 0.9091], ["O", 0.577, 0.6748, 0.9116], ["La", 0.7583, 0.9409, 0.8128], ["La", 0.5059, 0.9801, 0.8703], ["O", 0.1137, 0.1091, 0.8935], ["La", 0.3408, 0.7987, 0.7988], ["La", 0.7116, 0.4777, 0.8615], ["O", 0.9811, 0.5014, 0.9653], ["O", 0.6271, 0.4766, 0.6897], ["La", 0.2991, 0.5501, 0.7286], ["O", 0.3313, 0.6623, 0.964], ["La", 0.6659, 0.2258, 0.9303], ["O", 0.8268, 0.3433, 0.6833], ["O", 0.9476, 0.082, 0.7803], ["O", 0.3582, 0.7581, 0.9002], ["O", 0.2564, 0.4402, 0.8964], ["O", 0.1866, 0.051, 0.7384], ["La", 0.5728, 0.9754, 0.7325], ["La", 0.0471, 0.8333, 0.8618], ["O", 0.5993, 0.2175, 0.7429], ["O", 0.4982, 0.6761, 0.6925], ["O", 0.6893, 0.8359, 0.9637], ["La", 0.1337, 0.5192, 0.9302], ["La", 0.8398, 0.3995, 0.7314], ["O", 0.3307, 0.1709, 0.9637], ["O", 0.3543, 0.1798, 0.6314], ["La", 0.1533, 0.033, 0.6628], ["O", 0.828, 0.1634, 0.6321], ["La", 0.5814, 0.1887, 0.6631], ["Tm", 0.5091, 0.8198, 0.9368], ["Tm", 0.4393, 0.6263, 0.8759], ["O", 0.5149, 0.7969, 0.8421], ["La", 0.4119, 0.2873, 0.7305], ["La", 0.8932, 0.5913, 0.6624], ["La", 0.9095, 0.638, 0.7947], ["O", 0.2892, 0.9558, 0.8445], ["La", 0.1467, 0.8169, 0.7258], ["O", 0.9592, 0.8127, 0.6904], ["La", 0.013, 0.1237, 0.7293], ["O", 0.3525, 0.7847, 0.7463], ["O", 0.5805, 0.9875, 0.7882], ["O", 0.5769, 0.9808, 0.6828], ["O", 0.6367, 0.7914, 0.6288], ["O", 0.1697, 0.6387, 0.692], ["La", 0.191, 0.9706, 0.931], ["O", 0.6429, 0.4347, 0.911], ["La", 0.0459, 0.2576, 0.8678], ["O", 0.8386, 0.1369, 0.8385], ["O", 0.9327, 0.8603, 0.822], ["O", 0.3337, 0.6546, 0.6313], ["La", 0.046, 0.3614, 0.6642], ["O", 0.5187, 0.5325, 0.7505], ["O", 0.1703, 0.3401, 0.9616], ["O", 0.8727, 0.3976, 0.7844], ["O", 0.1697, 0.8326, 0.6327], ["O", 0.1867, 0.2569, 0.8285], ["O", 0.6721, 0.3662, 0.9668], ["O", 0.9991, 0.5005, 0.6299], ["O", 0.2433, 0.3057, 0.7637], ["O", 0.98, 0.9877, 0.6294], ["La", 0.4332, 0.4544, 0.8002], ["La", 0.895, 0.0712, 0.9306], ["O", 0.2731, 0.5598, 0.7942], ["O", 0.4835, 0.4647, 0.8556], ["O", 0.0064, 0.9901, 0.9639], ["La", 0.77, 0.9556, 0.6634], ["La", 0.458, 0.5135, 0.6584], ["La", 0.159, 0.0556, 0.791], ["O", 0.8213, 0.1683, 0.9649], ["O", 0.1969, 0.3422, 0.6304], ["O", 0.149, 0.8266, 0.7816], ["O", 0.9971, 0.134, 0.6808], ["La", 0.3514, 0.1995, 0.8578], ["O", 0.4057, 0.2158, 0.8005], ["O", 0.1574, 0.8136, 0.9651], ["O", 0.6586, 0.0072, 0.9102], ["La", 0.7478, 0.6425, 0.9381], ["Tm", 0.3468, 0.8175, 0.6624], ["La", 0.6312, 0.2322, 0.7991], ["O", 0.4891, 0.9899, 0.6299], ["O", 0.5933, 0.2322, 0.852]]}, "definitions": "The barrier for holes is the channel's valence edge less the insulator's, and that for electrons is the insulator's conduction edge less the channel's. By our own rule, the glass's valence edge passes over one filled level for every 20 anions, which in oxides usually puts it 0.2 to 0.7 eV under the highest, and with nitrogen can put it further. Its conduction edge passes over up to as many empty levels that are spread over fewer than ten atoms.", "notes_on_the_results": {"caveats": ["Half or more of this design's stacks partly crystallised, so its mean barriers aren't those of a wholly amorphous insulator."]}, "run_times": ["r²SCAN and HSE06 on the channel's crystal in our DFT code (8 atoms): 8 s on 16 vCPUs (Intel Xeon).", "melt, quench and vibrations of the glass with PET-MAD, 6 runs (95 atoms): 990 to 1,668 s each on 4 vCPUs (AMD EPYC, Intel Xeon).", "r²SCAN relaxation of the glass in our DFT code, 6 runs (95 atoms): 172 to 1,456 s each on 16 vCPUs (AMD EPYC, Intel Xeon).", "levels of the glass in our DFT code, once with HSE06 and twice with dielectric-dependent PBE0, 6 runs (95 atoms): 275 to 495 s each on 16 vCPUs (AMD EPYC, Intel Xeon).", "melt and quench of the insulator on the channel with PET-MAD, 10 runs (265 atoms): 951 to 2,254 s each on 16 vCPUs (AMD EPYC, Intel Xeon).", "r²SCAN relaxation of the stack in our DFT code, 10 runs (361 atoms): 263 to 1,034 s each on 16 vCPUs (AMD EPYC, Intel Xeon)."]}